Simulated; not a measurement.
{"formula": "Al4C2SeS", "space_group": "I-4", "property": "large polarons", "method": {"name": "r²SCAN, by Fröhlich's model and Feynman's solution of it, from the band masses, the Born charges and the vibrations at Γ", "program": "dft", "known_error": "In our tests on six simple semiconductors and halides, the electrons' coupling lay within 20% of the value that follows from measurements in five (listed by Devreese, arXiv:cond-mat/0004497) and was half of it in CuCl (whose measured phonon we took from memory), and holes, edges of d or f bands and compounds of Pb, Bi or Po weren't tested."}, "notes": ["Spin–orbit coupling is left out. Where an edge is made of the levels of Se, other than s levels, it can change that carrier's mass severalfold, and the other values change with the mass.", "Masses are in electron masses, at the polar phonons' energy from each band edge, and α is the Fröhlich coupling. The model leaves out short-range forces, which can trap a carrier whatever its α.", "The remaining notes are on the crystal's structure and ground state.", "The gap in r²SCAN is typically 20 to 30% too narrow, by our tests."], "values": {"electron_frohlich_coupling": 0.504, "electron_polaron_binding_meV": 35, "electron_polaron_mass_m_e": 0.36, "hole_frohlich_coupling": 0.863, "hole_polaron_binding_meV": 60, "hole_polaron_mass_m_e": 1.0, "mean_longitudinal_polar_phonon_meV": 69}, "structure": {"cell": {"a": 5.099, "c": 9.741}, "sites": [["Al", "8g", 0.1685, 0.2448, 0.1273], ["C", "2a", 0, 0, 0], ["C", "2c", 0, 0.5, 0.25], ["Se", "2b", 0, 0, 0.5], ["S", "2d", 0, 0.5, 0.75]], "relaxed_in": "r²SCAN", "starting_structure": "a calculated one from the Open Quantum Materials Database"}, "ground_state": {"method": "r²SCAN", "program": "dft", "energy_above_hull_meV_per_atom": 7, "magnetic_order": "none"}, "notes_on_the_results": {"notes": ["ε∞ is 6.32 and ε₀ is 10.3, and 1/ε∞ − 1/ε₀, as a mean over directions, is 0.0611. The longitudinal polar modes that screen most lie between 43 and 102 meV.", "Electrons, at Γ: the conductivity mass is 0.33, and α uses ⟨√m⟩² = 0.33. Summed over the polar modes, α is 0.50, and with a mean phonon of 69 meV the length √(ħ/2mω) is 13.0 Å. The polaron is bound by 34.7 meV, and its mass is 0.36.", "Holes, at Γ: the conductivity mass is 0.82, and α uses ⟨√m⟩² = 0.96, over 2 bands. Summed over the polar modes, α is 0.86, and with a mean phonon of 69 meV the length √(ħ/2mω) is 7.6 Å. The polaron is bound by 59.8 meV, and its mass is 1.0. With the band's anisotropy, the coupling adds to the polaron's mass, to first order, as α = 1.09 would in a round band. By direction and band, the masses run from about 0.19 to 7.8 or more, so one mass stands for them only roughly. The band is no ellipsoid, and by a rough estimate its warping could change the polaron's mass by a tenth to a fifth.", "Each band within 0.12 eV of an edge is calculated out to 0.4 Å⁻¹ from it, and interpolated smoothly between the calculated directions. The conductivity mass is from the carriers' mean squared speed in those bands, by Boltzmann's weights. Their kT is set to two fifths of the phonons' energy, so that a parabolic band's current would be carried at that energy.", "For the coupling and the range of masses, a band is taken as a parabola in each direction, which understates α and the polaron's mass where it flattens further out. Where it doesn't reach the phonons' energy, the parabola is fitted where it comes nearest to that, and is rough. In the coupling, a split-off band counts by its Boltzmann factor at 300 K, or is left out if it's over 0.04 eV away and flat in some direction. A polaron's mass is the conductivity mass times the factor that Feynman's whole solution gives for the ellipsoid that best fits its band."]}, "run_times": {"this_property": ["r²SCAN DFPT Γ-point phonons, permittivity and Born charges with their ground state (8 atoms, 128 k-points, 128-point k-mesh for the field's response in a reduced basis): 80 s on 16 vCPUs (AMD EPYC).", "r²SCAN single point with band energies, 3 runs (8 atoms, 75 k-points): from 3 s (bands at 3 k-points) to 18 s (bands at 169 k-points) on 4 vCPUs, summing to 26 s.", "Together these used 23 vCPU-minutes."]}}